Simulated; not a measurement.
{"formula": "LaRuZn", "space_group": "P-62m", "property": "relaxed structure and formation energy", "method": {"name": "r²SCAN", "program": "dft", "known_error": "On alloys and other crystals with few anions or none in our tests, it missed measured formation enthalpies by 0.05 eV per atom and volumes by 1.5% on average. Its competing phases and elements may have used any of our builds. Put on one zero, their energies agreed within 0.13 meV per atom in nine of ten, but about one magnetic run in fifty ended in another state."}, "notes": ["A learned potential took the relaxation's first steps, and DFT finished it. No distortion of lower symmetry was looked for, except any that an order of spins or orbitals brings, so the crystal may be unstable against one.", "The hull is built from a list of measured and predicted phases of these elements, in the same method. Most of those were relaxed by a learned potential and then loosely by DFT, which in a few left the potential's cell as it was.", "In our tests the cohesive energies of 22 transition metals missed by 0.4 eV per atom on average, and a compound carries its elements' errors in proportion.", "The states at the Fermi level are averaged over about 0.1 eV.", "A label such as Ru1 counts that element's sites, in the structure's order.", "The formation energy is relative to double hcp La, hcp Ru and hcp Zn.", "Our list of phases has no other structure of this formula, so none was compared."], "values": {"formation_energy_eV_per_atom": -0.254, "energy_above_hull_meV_per_atom": 92, "cohesive_energy_eV_per_atom": 4.15, "band_gap_eV": 0.0, "states_at_fermi_level_per_eV_per_atom": 0.62, "unenhanced_sommerfeld_coefficient_mJ_per_K2_per_mol_of_atoms": 1.47, "density_g_per_cm3": 8.45, "volume_Å3_per_atom": 20.01, "magnetic_order": "none", "dimensions_of_bonding": 3, "is_polar": false, "nearest_neighbours_Å": {"Ru–Zn": 2.66, "La–Ru": 2.93}, "neighbours": {"La": "5 Ru (1 at 2.93 and 4 at 2.98 Å), 6 Zn (2 at 3.26 and 4 at 3.30 Å) and 4 La at 3.65 Å", "Ru1": "6 Zn at 2.66 Å and 3 La at 2.93 Å", "Ru2": "3 Zn at 2.77 Å and 6 La at 2.98 Å", "Zn": "4 Ru (2 at 2.66 and 2 at 2.77 Å), 2 Zn at 2.79 Å and 6 La (2 at 3.26 and 4 at 3.30 Å)"}, "lowest_mixture_of_other_formulas": [{"formula": "LaRuZn2", "space_group": "Pnma", "share_of_atoms": 0.5, "formation_energy_eV_per_atom": -0.367, "structure_is_by_analogy": true}, {"formula": "La5Ru3Zn2", "space_group": "I2_13", "share_of_atoms": 0.417, "formation_energy_eV_per_atom": -0.392, "structure_is_by_analogy": true}, {"formula": "Ru", "share_of_atoms": 0.083}], "energy_above_that_mixture_meV_per_atom": 92}, "structure": {"cell": {"a": 7.013, "c": 4.227}, "sites": [["La", "3f", 0.4174, 0, 0], ["Ru", "1a", 0, 0, 0], ["Ru", "2d", "1/3", "2/3", 0.5], ["Zn", "3g", 0.7704, 0, 0.5]], "relaxed_in": "r²SCAN", "before_relaxation": {"source": "a calculated one from the Alexandria database", "space_group": "P-62m", "cell": {"a": 7.063, "c": 4.256}, "sites": [["La", "3f", 0.4176, 0, 0], ["Ru", "1a", 0, 0, 0], ["Ru", "2d", "1/3", "2/3", 0.5], ["Zn", "3g", 0.7686, 0, 0.5]]}}, "notes_on_the_results": {"notes": ["No lower state came from starting with parallel or opposed spins."]}, "run_times": {"relaxation_and_ground_state": ["The learned potential PET-MAD, first guess at the structure, which DFT may not use (9 atoms): 10 s on 4 vCPUs (AMD EPYC).", "r²SCAN single point, 10 runs (9 atoms): from 14 s (225 k-points, light settings) to 51 s (96 k-points, spin-polarised) on 4 vCPUs (Intel Xeon), summing to 5.5 min.", "r²SCAN single point, 3 runs (18 atoms, spin-polarised, light settings): from 13 s (5×5×5 k-mesh) to 29 s (162 k-points) on 16 vCPUs (Intel Xeon), summing to 64 s.", "r²SCAN relaxation (9 atoms, 243 k-points, 5 steps): 42 s on 4 vCPUs (Intel Xeon).", "r²SCAN single point with band energies (9 atoms, 324 k-points, bands at 134 k-points): 25 s on 16 vCPUs (Intel Xeon).", "Together these used 49 vCPU-minutes."]}}